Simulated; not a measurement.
{"formula": "InSbS3", "space_group": "Pnma", "property": "core-level binding energy in X-ray photoemission", "of": {"line": "In 3d5/2"}, "method": {"name": "HSE06 without the valence electrons' spin–orbit coupling, with a core electron taken out of one atom in a supercell of 60 atoms, and the valence electrons relaxed (ΔSCF)", "program": "dft", "known_error": "In our tests without moments, this calculation in HSE06 put 15 measured lines of elements past Ti too low by 0.4 to 2.8 eV, so only differences between one element's crystals should be set against measurements."}, "notes": ["The hole leaves the supercell charged. The DFT code adds 0.21 eV for its periodic images, with the electrons' permittivity of 7.5 to 9.2 that it gives in r²SCAN.", "Counted from the valence band's top, an energy tells as much of that top as of the atom's charge, and a spectrum that is counted from the Fermi level would lie higher.", "The energies are the calculation's own, with no measured line to set their scale. In the supercell, the DFT code's search for a lower state of the electrons was off. Satellites, vibrations and surfaces are left out.", "The remaining notes are on the crystal's structure and ground state.", "The gap in r²SCAN+rVV10 is typically 20 to 30% too narrow, by our tests."], "caution": "The crystal's structure or ground state is in some doubt; see the notes after the results.", "structure": {"cell": {"a": 9.325, "b": 3.824, "c": 13.277}, "sites": [["In", "4c", 0.1526, 0.25, 0.0438], ["Sb", "4c", 0.0268, 0.25, 0.6505], ["S", "4c", 0.001, 0.25, 0.8833], ["S", "4c", 0.1587, 0.25, 0.484], ["S", "4c", 0.3094, 0.25, 0.2082]], "relaxed_in": "r²SCAN+rVV10", "starting_structure": "a calculated one from the Materials Project"}, "values": {"binding_energy_from_the_valence_band_top_eV": 440.68, "counted_from": "the valence band's top"}, "ground_state": {"method": "r²SCAN+rVV10", "program": "dft", "energy_above_hull_meV_per_atom": 0, "magnetic_order": "none"}, "notes_on_the_results": {"notes": ["The same calculation in plain r²SCAN gives 443.33 eV. Part of that difference is the core's own, and alike in all of the element's crystals.", "The remaining notes are on the crystal's structure and ground state.", "Learned potentials relaxed some other structures of this formula and put them higher, and DFT didn't calculate them, so one may still be lower."]}, "run_times": {"this_property": ["HSE06 single point (20 atoms, 24 k-points): 22 s on 16 vCPUs (AMD EPYC).", "r²SCAN DFPT permittivity and Born charges with their ground state (20 atoms, 48 k-points, further k-points of its own for the field's response): 34 s on 16 vCPUs (AMD EPYC).", "pydefect, image-charge correction: 2 s on 4 vCPUs (Intel Xeon).", "HSE06 ΔSCF core-level binding energy from a ground state and a spin-polarised core-hole run (60 atoms, 8 k-points): 22 min on 32 vCPUs (AMD EPYC).", "r²SCAN+rVV10 single point (20 atoms, 24 k-points): 11 s on 4 vCPUs (AMD EPYC).", "r²SCAN single point (20 atoms, 24 k-points): 15 s on 4 vCPUs (AMD EPYC).", "r²SCAN ΔSCF core-level binding energy from a ground state and a spin-polarised core-hole run (60 atoms, 8 k-points): 91 s on 16 vCPUs (AMD EPYC).", "Together these used 13 vCPU-hours."]}}